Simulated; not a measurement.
{"formula": "YZn3Sb3", "space_group": "P6_3/mmc", "property": "spin–orbit splittings at the band edges", "method": {"name": "r²SCAN with spin–orbit coupling", "program": "dft", "known_error": "In our tests on 11 semiconductors with no atom heavier than tellurium, r²SCAN's split-off energies were typically 5% under the measured ones (in Carrier and Wei, arXiv:cond-mat/0403409), while its gaps are usually too narrow, and its spin splittings have had only one test against measurement (Sakano et al., arXiv:1205.3005)."}, "notes": ["The bands, and so the gap, were made self-consistent with spin–orbit coupling, with no atom moved."], "caution": "The crystal's structure or ground state is in some doubt; see the notes after the results.", "structure": {"cell": {"a": 4.398, "c": 21.589}, "sites": [["Y", "2a", 0, 0, 0], ["Zn", "2c", "1/3", "2/3", 0.25], ["Zn", "4f", "1/3", "2/3", 0.6262], ["Sb", "2d", "1/3", "2/3", 0.75], ["Sb", "4f", "1/3", "2/3", 0.0848]], "relaxed_in": "r²SCAN+rVV10", "starting_structure": "a guess, made by putting other elements into another crystal's structure, and relaxing or resizing it with learned potentials"}, "values": {"r²SCAN_gap_without_the_coupling_eV": 0.07, "r²SCAN_gap_with_the_coupling_eV": 0.0}, "ground_state": {"method": "r²SCAN+rVV10", "program": "dft", "energy_above_hull_meV_per_atom": 45, "magnetic_order": "none"}, "notes_on_the_results": {"notes": ["With the coupling any gap is under 0.05 eV in this functional, so there are no band edges to tell of.", "The remaining notes are on the crystal's structure and ground state.", "In r²SCAN+rVV10, a gap as narrow as this crystal's is often half the real one, or less.", "Spin–orbit coupling takes the ground state's density of states at the Fermi level from 0.00 to 0.06 per eV per atom."]}, "run_times": {"this_property": ["r²SCAN single point, 2 runs (14 atoms): 14 s (54 k-points) and 33 s (162 k-points) on 4 vCPUs (Intel Xeon).", "r²SCAN single point with band energies (14 atoms, 98 k-points, bands at 53 k-points): 14 s on 16 vCPUs (Intel Xeon).", "r²SCAN single point with band energies (14 atoms, 98 k-points, bands at 8 k-points): 17 s on 4 vCPUs (Intel Xeon).", "r²SCAN+SOC single point with band energies (14 atoms, 72 k-points, with a search for the band edges over many further k-points): 30 s on 16 vCPUs (Intel Xeon).", "Together these used 16 vCPU-minutes."]}}